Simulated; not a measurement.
{"formula": "Cu2HgSnTe4", "space_group": "I-42m", "property": "point defect", "of": {"defect": "Sb on Sn's site"}, "method": {"name": "HSE06 supercell at one k-point, with the atoms held where r²SCAN+rVV10 left them after a search in PBEsol, and corrected for its size", "program": "VASP 6.6.1, with our DFT code for the band gap and the permittivities, our DFT code for the step to the valence-band top, and pydefect 0.10.1 for the correction", "known_error": "Twenty donors' levels were 0.13 eV from measured ones on average, but the eight deeper than 0.1 eV were 0.3 off and the worst 1.2; those tests had no host whose gap r²SCAN closes. Any check of this hybrid's levels against measurement, here or in the notes, used r²SCAN's step from the supercell's highest filled level to the valence-band top. None was repeated with the hybrid's own step, which is used here. That step is calculated in our DFT code, and is taken to be the same in VASP."}, "notes": ["Charges from +1 to −1 were calculated, in a supercell of 48 atoms whose images lie 11.6 Å apart. There, at one mean-value k-point, away from Γ, VASP relaxed eight defect structures with PBEsol, and then, with r²SCAN+rVV10, the best at each charge that the defect held. A relaxation stops, often at its first step in the second functional, once it is predicted to gain under 4 meV more in the first or 8 meV in the second, and that gain is counted. One that runs out of steps may have up to 50 meV left. The size correction (after Kumagai and Oba) uses a static permittivity of 13.0 to 14.7 by axis, from our DFT code's perturbation theory with r²SCAN. That functional gives this crystal next to no gap, so the permittivity is a rough one, from a coarse k-mesh that avoids the points of high symmetry, and with the response to a field in HSE06.", "Only the nearest neighbours are listed, so longer bonds may be left out.", "The remaining notes are on the crystal's structure and ground state.", "r²SCAN+rVV10 puts Cu's and Ag's filled d levels too high, so such a compound's gap is typically 0.6 to 1.1 eV too narrow, and can close."], "caution": "Some of these results are doubtful; see the notes after them.", "structure": {"cell": {"a": 6.22, "c": 12.295}, "sites": [["Cu", "4d", 0, 0.5, 0.25], ["Hg", "2a", 0, 0, 0], ["Sn", "2b", 0, 0, 0.5], ["Te", "8i", 0.2476, 0.2476, 0.3574]], "relaxed_in": "r²SCAN+rVV10", "starting_structure": "a calculated one from the Materials Project"}, "values": {"host_band_gap_eV": 0.39, "stable_charges": [1, 0], "transition_levels": [{"charges": "+1/0", "above_valence_band_eV": 0.3, "below_conduction_band_eV": 0.09}]}, "ground_state": {"method": "r²SCAN+rVV10", "program": "our DFT code", "energy_above_hull_meV_per_atom": 2, "magnetic_order": "none"}, "notes_on_the_results": {"notes": ["VASP then ran HSE06 on three of the defect's structures and on the perfect cell, with the atoms held. Those are the states that were stable in r²SCAN or might become so, and the hybrid hasn't tested any other charge. The valence-band top is the perfect cell's highest level, moved by HSE06's own step from its k-point to the true top, and the gap of 0.4 eV is HSE06's by our DFT code. Spin–orbit coupling is left out, and may narrow that gap by up to a few tenths of an eV. The step from the perfect cell's highest filled level to the valence-band top is 0.19 eV, by two HSE06 runs in our DFT code on r²SCAN+rVV10's structures: the perfect supercell at its one k-point, and the crystal's own cell on a k-mesh. Having only one k-point shifts that level, usually downwards through the exact exchange, and counting the step from it cancels that error.", "As the Fermi level rises through the gap, the defect's charge goes from +1 to 0. (+1/0) lies 0.30 eV above the valence-band top and 0.09 eV below the conduction-band bottom. No negative state was found to be stable in the gap (though the crossing (0/−1) lies only 0.26 eV inside the conduction band).", "Counting from the valence-band top, the study from r²SCAN+rVV10's energies, in the same gap, has (+1/0) at 0.31 eV.", "At a charge of +1, it has 4 Te at 2.82 Å, where Sn had 4 Te at 2.80 Å. At a charge of 0, with one unpaired electron and 66% of the atoms' spin on four Te, it has 4 Te at 2.88 Å, where Sn had 4 Te at 2.80 Å.", "Not every starting structure settled in the search for a distortion that traps an electron at a charge of +1, so a lower state at a charge of 0 may have been missed."]}, "run_times": {"this_property": ["Our DFT code, r²SCAN single point, 2 runs (8 atoms): 10 s (36 k-points) and 32 s (392 k-points) on 4 vCPUs (Intel Xeon).", "Our DFT code, r²SCAN single point with band energies, 2 runs (8 atoms, 200 k-points): 13 s (bands at 100 k-points) and 20 s (bands at 301 k-points) on 16 vCPUs (AMD EPYC).", "Our DFT code, r²SCAN single point with band energies, 2 runs (8 atoms): 13 s (75 k-points, bands at 4 k-points) and 23 s (200 k-points, bands at 7 k-points) on 4 vCPUs (Intel Xeon).", "Our DFT code, HSE06 single point with band energies, 2 runs (8 atoms, 75 k-points): 35 s (bands at 1 k-point) and 80 s (bands at 3 k-points) on 16 vCPUs (AMD EPYC).", "Our DFT code, HSE06 single point (8 atoms, 75 k-points): 46 s on 16 vCPUs (AMD EPYC).", "Our DFT code, r²SCAN DFPT permittivity and Born charges with their ground state, stopped by an error (8 atoms, 32 k-points): 17 s on 16 vCPUs (AMD EPYC).", "Our DFT code, HSE06 DFPT permittivity and Born charges with their ground state (8 atoms, 32 k-points): 32 min on 16 vCPUs (AMD EPYC).", "Our DFT code, r²SCAN DFPT Γ-point phonons with their ground state (8 atoms, 32 k-points): 43 min on 4 vCPUs (Intel Xeon).", "pydefect, finite-size charge corrections, 9 runs: 2 to 3 s each on 4 vCPUs (AMD EPYC), summing to 20 s.", "Our DFT code, HSE06 single point of the perfect supercell for the step to the valence-band top (48 atoms, 1 k-point): 22 s on 16 vCPUs (Intel Xeon).", "Our DFT code, HSE06 single point with band edges for the step to the valence-band top (8 atoms, 100 k-points): 26 s on 16 vCPUs (Intel Xeon).", "Its runs, timed or not, include those on the perfect crystal, and the semilocal search for the defect's structures."]}}